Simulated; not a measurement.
{"formula": "Ag2CrBr6", "space_group": "P-1", "property": "plasma frequency and Fermi velocity", "method": {"name": "r²SCAN+U+rVV10 (U = 1 eV on Cr)", "program": "The DFT code and BoltzTraP2 26.3.1", "known_error": "In our tests on 28 metals, its plasma frequencies missed the measured ones by 13% in the median and were mostly too high, most of all in the magnets Fe and FeSn, at 1.7 and 2.6 times the measured."}, "notes": ["BoltzTraP2 interpolated the bands from 1276 irreducible k-points. The sums over the Fermi surface are at 300 K, without spin–orbit coupling. The plasma frequency is Drude's, unscreened. All electrons are taken to have one mean free path λ, which isn't calculated. Correlations that make electrons heavier are left out.", "These figures depend on the U, and this method can leave a real Mott insulator metallic.", "These are the figures of the magnetic order that is given, and can change much with that order.", "The remaining notes are on the crystal's structure and ground state.", "r²SCAN+U+rVV10 can choose the wrong magnetic order, or give one to a crystal that really has none."], "caution": "The crystal's structure or ground state is in some doubt; see the notes after the results.", "values": {"plasma_frequency_eV": 0.63, "rms_fermi_velocity_1e5_m_per_s": 1.14, "resistivity_times_mean_free_path_1e-16_ohm_m2": 155, "lowest_plasma_frequency_eV": 0.31, "highest_plasma_frequency_eV": 0.88, "resistivity_times_mean_free_path_along_best_axis_1e-16_ohm_m2": 86.5, "resistivity_times_mean_free_path_along_worst_axis_1e-16_ohm_m2": 468, "spin_polarisation_of_current_percent": 97}, "structure": {"cell": {"a": 6.653, "b": 6.671, "c": 7.146, "alpha": 117.37, "beta": 90.73, "gamma": 117.46}, "sites": [["Ag", "2i", 0.3261, 0.6644, 0.9937], ["Cr", "1a", 0, 0, 0], ["Br", "2i", 0.1004, 0.8767, 0.2549], ["Br", "2i", 0.2157, 0.828, 0.7489], ["Br", "2i", 0.3753, 0.4567, 0.2309]], "relaxed_in": "r²SCAN+U+rVV10 (U = 1 eV on Cr)", "starting_structure": "a calculated one, made by putting other elements into a structure from the Materials Project or the Crystallography Open Database and relaxing it with the learned potential PET-OMat"}, "ground_state": {"method": "r²SCAN+U+rVV10", "program": "dft", "energy_above_hull_meV_per_atom": 25, "magnetic_order": "ferromagnetic", "kind_of_order_is_decided_in_this_method": false}, "notes_on_the_results": {"notes": ["The plasma frequency is 0.88 eV at 8° from [1−11], 0.58 at 19° from [10−1] and 0.31 at 29° from [111], with a root mean square of 0.63.", "The resistivity times λ is 86.5 × 10⁻¹⁶ Ω m² at 7° from [1−11], 176 at 17° from [10−1] and 468 at 28° from the normal to the ac plane, with a harmonic mean of 155.", "The mean plasma frequency is 0.63 eV for the majority spin and 0.08 eV for the minority spin, which add in squares. In these sums the two spins have 0.30 and 0.01 states per eV and atom, with root-mean-square velocities of 1.15 and 0.85 × 10⁵ m/s. With one relaxation time, the current's spin polarisation is 97%, in favour of the majority spin.", "The remaining notes are on the crystal's structure and ground state.", "The crystal's relaxation began in space group R-3 with 9 atoms in the primitive cell, and didn't keep that symmetry.", "The magnetic order is undecided, since the lowest states are too close to rank with confidence.", "The crystal comes out as a metal with its U, which suits insulators: a U favours moments, and an order of charges or orbitals that would open a gap can be missed."]}, "run_times": {"this_property": ["r²SCAN+U+rVV10 single point with band energies, 6 runs (9 atoms, 392 k-points, spin-polarised): from 33 s to 1.7 min (both of those: bands at 320 k-points) on 16 vCPUs, summing to 5.3 min.", "BoltzTraP2, band interpolation and Boltzmann transport, 3 runs (9 atoms, 7 bands): from 3 s (172 irreducible k-points) to 7 s (1,276 irreducible k-points) on 4 vCPUs (AMD EPYC), summing to 13 s.", "Together these used 85 vCPU-minutes."]}}